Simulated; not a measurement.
{"formula": "Cs3TiCl7", "space_group": "P4/mbm", "property": "spin–orbit splittings at the band edges", "method": {"name": "r²SCAN with spin–orbit coupling", "program": "dft", "known_error": "In our tests on 11 semiconductors with no atom heavier than tellurium, r²SCAN's split-off energies were typically 5% under the measured ones (in Carrier and Wei, arXiv:cond-mat/0403409), while its gaps are usually too narrow, and its spin splittings have had only one test against measurement (Sakano et al., arXiv:1205.3005)."}, "notes": ["The bands, and so the gap, were made self-consistent with spin–orbit coupling, with no atom moved.", "The crystal has an inversion, which with time reversal keeps every level twofold, so no band's spins are split.", "The remaining notes are on the crystal's structure and ground state.", "The gap of a halide in r²SCAN+rVV10 is typically 25 to 35% too narrow, by our tests."], "values": {"r²SCAN_gap_without_the_coupling_eV": 2.05, "r²SCAN_gap_with_the_coupling_eV": 2.01, "valence_top_at": "Γ", "conduction_bottom_at": "Γ", "valence_spin_splitting_meV": 0, "valence_spin_splitting_coefficient_α_eV_Å": 0, "conduction_spin_splitting_meV": 0, "conduction_spin_splitting_coefficient_α_eV_Å": 0}, "structure": {"cell": {"a": 9.866, "c": 7.158}, "sites": [["Cs", "2a", 0, 0, 0], ["Cs", "4h", 0.178, 0.678, 0.5], ["Ti", "2d", 0, 0.5, 0], ["Cl", "2b", 0, 0, 0.5], ["Cl", "4g", 0.1675, 0.6675, 0], ["Cl", "8k", 0.3817, 0.8817, 0.2326]], "relaxed_in": "r²SCAN+rVV10", "starting_structure": "a calculated one from the Alexandria database"}, "ground_state": {"method": "r²SCAN+rVV10", "program": "dft", "energy_above_hull_meV_per_atom": 32, "magnetic_order": "none"}, "notes_on_the_results": {"notes": ["Without the coupling, neither edge is a threefold level that lies clear of the other bands, so no split-off energy is given."]}, "run_times": {"this_property": ["r²SCAN single point, 2 runs (22 atoms): 18 s (16 k-points) and 31 s (54 k-points) on 4 vCPUs (Intel Xeon).", "r²SCAN single point with band energies (22 atoms, 16 k-points, bands at 31 k-points): 30 s on 16 vCPUs (Intel Xeon).", "r²SCAN single point with band energies (22 atoms, 16 k-points, bands at 10 k-points): 37 s on 4 vCPUs (Intel Xeon).", "r²SCAN+SOC single point with band energies (22 atoms, 16 k-points, with a search for the band edges over many further k-points): 29 s on 16 vCPUs (Intel Xeon).", "Together these used 21 vCPU-minutes."]}}